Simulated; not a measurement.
{"series": "Capture at the (0/-1) level of Au_Si in silicon, alone and with a neighbouring defect", "what_changes": "the neighbour", "about": "These values are gathered from the members' own records, and the series may have further members that aren't given here. A pair of members is compared in the methods that have both. The methods disagree on it if two put it in opposite orders, each by more than any stated margin, and it's otherwise too close to tell if one is within that margin. Signs are counted likewise. A percentage is null where the mean size is within the margin. Agreement between methods doesn't show that they're right.", "quantities": [{"quantity": "the level above the valence band, in eV", "methods_and_checks": ["DFT, in supercells of 120 to 224 sites, with the screened hybrid HSE06, r²SCAN with 1/ε∞ of exact exchange (DD-r²SCAN), the middle-range hybrid HISS and plain r²SCAN. Each has its own band edges and its own curves, along the line between the two charges' minima. A small v is a vacancy. HSE06's levels passed their lab check, missing 55 measured ones, mostly in Si, Ge and GaN, by 0.13 eV on average (10% of the gap), while HISS's and r²SCAN's failed it. HSE06's differences within a host missed by 0.14 eV, nearly their own mean size, its only three in oxides were about 0.4 eV too shallow, and no gate oxide or silicon nitride was checked."], "members": [{"member": "Au_Si", "note": "Its own record has further notes.", "DD-r²SCAN": 0.62, "HISS": 0.77}, {"member": "Au_Si–H_i", "note": "Its own record has further notes.", "HISS": 0.82}, {"member": "Au_Si–Li_i", "note": "Its own record has further notes.", "HISS": 0.91}, {"member": "Au_Si–B_Si", "note": "Its own record has further notes.", "HISS": 0.66}, {"member": "Au_Si–C_Si", "note": "Its own record has further notes.", "r²SCAN": 0.43}, {"member": "Au_Si–C_i", "note": "Its own record has further notes."}, {"member": "Au_Si–N_Si", "note": "Its own record has further notes.", "HISS": 0.92}, {"member": "Au_Si–O_i", "HSE06": 0.71, "DD-r²SCAN": 0.71}, {"member": "Au_Si–F_i", "note": "Its own record has further notes. In Au_Si–F_i(0), Au has left its site.", "HSE06": 0.89, "HISS": 1.08}, {"member": "Au_Si–Na_i", "note": "Its own record has further notes.", "DD-r²SCAN": 0.69}, {"member": "Al_Si–Au_Si", "note": "Its own record has further notes."}, {"member": "Au_Si–S_Si", "HISS": 1.19, "r²SCAN": 0.77}, {"member": "Au_Si–V_i", "note": "Its own record has further notes.", "HISS": 0.89}, {"member": "Au_Si–Cr_i", "note": "It's outside the gap in r²SCAN.", "HISS": 1.19, "r²SCAN": 0.83}, {"member": "Au_Si–Mn_i", "HSE06": 0.82, "DD-r²SCAN": 0.82}, {"member": "Au_Si–Fe_i", "note": "Its own record has further notes."}, {"member": "Au_Si–Ga_Si", "note": "Its own record has further notes.", "HSE06": 0.66, "HISS": 0.83}, {"member": "Au_Si–Ge_Si", "note": "Its own record has further notes.", "DD-r²SCAN": 0.76, "HISS": 0.95}, {"member": "Au_Si–Se_Si", "HSE06": 0.97, "HISS": 1.18, "r²SCAN": 0.77}, {"member": "Au_Si–In_Si", "note": "Its own record has further notes.", "HSE06": 0.64, "r²SCAN": 0.48}, {"member": "Au_Si–Sn_Si", "HSE06": 0.76, "DD-r²SCAN": 0.77}, {"member": "Au_Si–Sb_Si", "note": "Its own record has further notes.", "HSE06": 0.76, "DD-r²SCAN": 0.77, "HISS": 0.96}, {"member": "Au_Si–Te_Si", "note": "Its own record has further notes.", "HSE06": 0.92, "DD-r²SCAN": 0.92, "HISS": 1.12, "r²SCAN": 0.71}, {"member": "Au_Si–Bi_Si", "note": "Its own record has further notes.", "DD-r²SCAN": 0.69}]}, {"quantity": "the mean of the two charges' relaxation energies, in eV", "methods_and_checks": ["DFT, in supercells of 120 to 224 sites, with the screened hybrid HSE06, r²SCAN with 1/ε∞ of exact exchange (DD-r²SCAN), the middle-range hybrid HISS and plain r²SCAN. Each has its own band edges and its own curves, along the line between the two charges' minima. A small v is a vacancy. These missed their lab check: 20 in HSE06, mostly in GaN, were too large by 0.17 eV on average (53% of their mean), as an offset and not a factor, though changes within a host were good to 28%."], "members": [{"member": "Au_Si", "note": "Its own record has further notes.", "r²SCAN": 0.09}, {"member": "Au_Si–H_i", "note": "Its own record has further notes.", "r²SCAN": 0.14}, {"member": "Au_Si–Li_i", "note": "Its own record has further notes.", "r²SCAN": 0.07}, {"member": "Au_Si–B_Si", "note": "Its own record has further notes.", "HSE06": 0.09, "DD-r²SCAN": 0.09, "r²SCAN": 0.05}, {"member": "Au_Si–C_Si", "note": "Its own record has further notes.", "r²SCAN": 0.07}, {"member": "Au_Si–C_i", "note": "Its own record has further notes. In HSE06, DD-r²SCAN and HISS Au_Si–C_i(0) changes its electronic state on the way to the valence band, probably as its remaining electron hops to the carrier's atom.", "HSE06": 0.09, "DD-r²SCAN": 0.08, "r²SCAN": 0.06}, {"member": "Au_Si–N_Si", "note": "Its own record has further notes. r²SCAN's rests on an extended curve.", "HSE06": 0.16}, {"member": "Au_Si–O_i", "HISS": 0.14}, {"member": "Au_Si–F_i", "note": "Its own record has further notes. In Au_Si–F_i(0), Au has left its site.", "r²SCAN": 0.16}, {"member": "Au_Si–Na_i", "note": "Its own record has further notes.", "HSE06": 0.16, "r²SCAN": 0.09}, {"member": "Al_Si–Au_Si", "note": "Its own record has further notes.", "HSE06": 0.14}, {"member": "Au_Si–S_Si", "note": "r²SCAN's rests on an extended curve.", "HSE06": 0.14}, {"member": "Au_Si–V_i", "note": "Its own record has further notes.", "DD-r²SCAN": 0.08, "HISS": 0.14, "r²SCAN": 0.06}, {"member": "Au_Si–Cr_i", "DD-r²SCAN": 0.09, "r²SCAN": 0.06}, {"member": "Au_Si–Mn_i", "HSE06": 0.09, "DD-r²SCAN": 0.09, "r²SCAN": 0.06}, {"member": "Au_Si–Fe_i", "note": "Its own record has further notes.", "DD-r²SCAN": 0.09, "r²SCAN": 0.08}, {"member": "Au_Si–Ga_Si", "note": "Its own record has further notes.", "DD-r²SCAN": 0.14}, {"member": "Au_Si–Ge_Si", "note": "Its own record has further notes."}, {"member": "Au_Si–Se_Si", "HSE06": 0.14, "DD-r²SCAN": 0.14}, {"member": "Au_Si–In_Si", "note": "Its own record has further notes.", "HISS": 0.16}, {"member": "Au_Si–Sn_Si", "HSE06": 0.14}, {"member": "Au_Si–Sb_Si", "note": "Its own record has further notes. r²SCAN's rests on an extended curve.", "HSE06": 0.16}, {"member": "Au_Si–Te_Si", "note": "Its own record has further notes. r²SCAN's rests on an extended curve.", "HSE06": 0.14, "DD-r²SCAN": 0.14, "HISS": 0.16}, {"member": "Au_Si–Bi_Si", "note": "Its own record has further notes.", "r²SCAN": 0.08}]}, {"quantity": "the classical barrier to capturing an electron, in eV, where the level is in the gap and the curves give one under 2.5"}, {"quantity": "the classical barrier to capturing a hole, in eV, where the level is in the gap and the curves give one under 2.5", "methods_and_checks": ["DFT, in supercells of 120 to 224 sites, with the screened hybrid HSE06, r²SCAN with 1/ε∞ of exact exchange (DD-r²SCAN), the middle-range hybrid HISS and plain r²SCAN. Each has its own band edges and its own curves, along the line between the two charges' minima. A small v is a vacancy. These missed their lab check: half of 16 in HSE06 were 0.12 to 2.3 eV where the measured activation energy is under 0.09, so a high one doesn't show that the real capture is slow."], "members": [{"member": "Au_Si", "note": "Its own record has further notes. HSE06's is 0.4 to 0.8, by where the extension begins. DD-r²SCAN's and HISS's rest on an extended curve. In HSE06 the range of the hole's barrier includes an extension from a point at which two orbitals seem to mix, which tends to be too high."}, {"member": "Au_Si–H_i", "note": "Its own record has further notes. HSE06's is not found, as the level stops moving."}, {"member": "Au_Si–Li_i", "note": "Its own record has further notes. HSE06's, DD-r²SCAN's, HISS's and r²SCAN's rest on an extended curve."}, {"member": "Au_Si–B_Si", "note": "Its own record has further notes. HSE06's and DD-r²SCAN's rest on an extended curve."}, {"member": "Au_Si–C_Si", "note": "Its own record has further notes. HSE06's, DD-r²SCAN's and HISS's rest on an extended curve."}, {"member": "Au_Si–C_i", "note": "Its own record has further notes. HSE06's, DD-r²SCAN's and HISS's rest on an extended curve. In HSE06, DD-r²SCAN and HISS Au_Si–C_i(0) changes its electronic state on the way to the valence band, probably as its remaining electron hops to the carrier's atom."}, {"member": "Au_Si–N_Si", "note": "Its own record has further notes. HSE06's, DD-r²SCAN's, HISS's and r²SCAN's rest on an extended curve."}, {"member": "Au_Si–O_i", "note": "HSE06's, DD-r²SCAN's and HISS's rest on an extended curve."}, {"member": "Au_Si–F_i", "note": "Its own record has further notes. In Au_Si–F_i(0), Au has left its site. HSE06's is not found, as too few points count."}, {"member": "Au_Si–Na_i", "note": "Its own record has further notes. HSE06's is not found, as the level stops moving."}, {"member": "Al_Si–Au_Si", "note": "Its own record has further notes. HSE06's, DD-r²SCAN's, HISS's and r²SCAN's rest on an extended curve."}, {"member": "Au_Si–S_Si", "note": "HSE06's, DD-r²SCAN's, HISS's and r²SCAN's rest on an extended curve."}, {"member": "Au_Si–V_i", "note": "Its own record has further notes. HSE06's is not found, as the level stops moving. HISS's rests on an extended curve."}, {"member": "Au_Si–Cr_i", "note": "HSE06's, DD-r²SCAN's and HISS's rest on an extended curve."}, {"member": "Au_Si–Mn_i", "note": "HSE06's, DD-r²SCAN's, HISS's and r²SCAN's rest on an extended curve."}, {"member": "Au_Si–Fe_i", "note": "Its own record has further notes. HSE06's is not found, as too few points count."}, {"member": "Au_Si–Ga_Si", "note": "Its own record has further notes. HSE06's, DD-r²SCAN's and HISS's rest on an extended curve."}, {"member": "Au_Si–Ge_Si", "note": "Its own record has further notes. HSE06's, DD-r²SCAN's, HISS's and r²SCAN's rest on an extended curve."}, {"member": "Au_Si–Se_Si", "note": "HSE06's, DD-r²SCAN's and HISS's rest on an extended curve."}, {"member": "Au_Si–In_Si", "note": "Its own record has further notes. HSE06's is 0.5 to 0.9, by where the extension begins."}, {"member": "Au_Si–Sn_Si", "note": "HSE06's, DD-r²SCAN's, HISS's and r²SCAN's rest on an extended curve."}, {"member": "Au_Si–Sb_Si", "note": "Its own record has further notes. HSE06's, DD-r²SCAN's, HISS's and r²SCAN's rest on an extended curve."}, {"member": "Au_Si–Te_Si", "note": "Its own record has further notes. HSE06's, DD-r²SCAN's, HISS's and r²SCAN's rest on an extended curve."}, {"member": "Au_Si–Bi_Si", "note": "Its own record has further notes. HSE06's is not found, as too few points count. r²SCAN's rests on an extended curve."}]}]}